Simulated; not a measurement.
{"formula": "PbTe", "space_group": "Fm-3m", "property": "sound speeds, the Debye temperature, and rough estimates of the thermal conductivity", "method": {"name": "Christoffel's equation for sound, starting from the crystal as relaxed in optB86b-vdW", "program": "VASP 6.6.1", "run_in": "optB86b-vdW", "by_quantity": ["Debye temperature, longitudinal speed of sound, transverse speed of sound: optB86b-vdW, from the elastic constants"], "in_general": "The elastic constants, from strained cells in the ground state's own method, give the speeds and the Debye temperature. Cahill's model gives the conductivity of a glass, and Slack's formula a rough one for the crystal, with no scattering calculated and the anharmonicity guessed from Poisson's ratio. In our test on 51 measured crystals, with r²SCAN's elastic constants, Slack's was typically off by a factor of 2.6, either way. The ground state's own program gives the stresses. Our own scripts fit the elastic constants to them, and apply the published formulas."}, "values": {"longitudinal_sound_speed_of_a_polycrystal_in_km/s": 3.08, "shear_sound_speed_of_a_polycrystal_in_km/s": 1.79, "Debye_mean_of_the_sound_speeds_in_km/s": 1.87, "highest_sound_speed_in_any_direction_in_km/s": 3.86, "lowest_sound_speed_in_any_direction_in_km/s": 1.31, "acoustic_impedance_of_a_polycrystal_in_MRayl": 24.9, "Debye_temperature_from_the_elastic_constants_in_K": 171, "least_lattice_thermal_conductivity_at_300_K_by_Cahill's_model_in_W/(m_K)": 0.34, "lattice_thermal_conductivity_at_300_K_by_Slack's_formula_in_W/(m_K)": 8.3}, "structure": {"cell": {"a": 6.505}, "sites": [["Pb", "4a", 0, 0, 0], ["Te", "4b", 0.5, 0.5, 0.5]], "relaxed_in": "optB86b-vdW", "starting_structure": "a measured one from the Crystallography Open Database"}, "notes_on_the_results": {"notes": ["Sound, from the elastic constants by VASP's optB86b-vdW: in a polycrystal 3.08 km/s lengthwise and 1.79 in shear, from a bulk modulus of 42.4 GPa, a shear modulus of 25.8 GPa and a density of 8.08 g/cm³. Its acoustic impedance is 24.9 MRayl.", "The three waves' speeds in km/s are 3.86, 1.31 and 1.31 along a. Over all directions they range from 1.31 to 3.86.", "Debye temperature: 171 K, from a mean speed of 1.87 km/s, which is over the single crystal's directions and weights the slowest waves most.", "Cahill's model gives 0.34 W/(m K) at 300 K for the conductivity that its lattice would have as a glass, which is roughly the least that it could have.", "Slack's formula gives 8.3 W/(m K) at 300 K, for 2 atoms in the primitive cell and a Grüneisen parameter of 1.49, which is only guessed from Poisson's ratio, 0.25. No scattering of phonons was calculated."]}, "run_times": {"this_calculation": ["The learned potential PET-OMat, finite-difference Hessian to precondition DFT's relaxation, 2 runs (2 atoms): 1 s each on 4 vCPUs (AMD EPYC).", "VASP, optB86b-vdW relaxation in a fixed cell for the elastic constants, 2 runs (2 atoms, 7×7×7 k-mesh, 1 step): 47 to 51 s each on 16 vCPUs (AMD EPYC).", "Together these used 26 vCPU-minutes."]}}